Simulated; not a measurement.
{"formula": "SrCrNpO6", "space_group": "P-31c", "property": "effective masses", "method": {"name": "r²SCAN without spin–orbit coupling or phonons, as the bare bands' conductivity masses, averaged over each edge's carriers at 300 K", "program": "The DFT code and BoltzTraP2 26.3.1", "known_error": "We have no test on magnets or on bands as narrow as its electrons', whose masses depend strongly on the functional, and whose real carriers often hop as small polarons."}, "notes": ["A carrier's mass is the harmonic mean over directions.", "The distance to the next band is the least at one k-point, among the states within 0.1 eV of the edge.", "The masses are averaged over magnetic domains.", "A density-of-states mass is that of one band with both spins which would hold as many carriers.", "The moments are held in their order, which a real crystal may have lost at 300 K. Another order, even of nearly the same energy, can halve or double a heavy mass.", "Values are capped at 50 mₑ. A heavier mass is only rough, and the interpolation's noise can make it far too light.", "In reality an actinide's 5f bands are much changed by spin–orbit coupling and by correlation, which are left out, so the figures for any edge that is made of them are only a rough guide.", "The remaining notes are on the crystal's structure and ground state.", "A partly filled 5f shell has several states in r²SCAN, and a calculation can end in one that is up to 0.1 eV per atom above the lowest, with another gap and another ranking of the magnetic orders.", "The ground state's moments on neptunium are the spins alone, without the orbital moments that spin–orbit coupling brings. The real moments on neptunium, and their order, may be quite different, or they may vanish.", "r²SCAN puts the filled 5f levels of neptunium too high and the empty ones too low, so the real gap may be much wider than r²SCAN's, as it was by 1.5 to 2 eV in our tests of three dioxides.", "r²SCAN can choose the wrong magnetic order, or give one to a crystal that really has none."], "caution": "Some of these results are doubtful; see the notes after them.", "values": {"electron_mass_mₑ": 6.8, "electron_masses_by_direction_mₑ": {"in the ab plane": 4.6, "along c": "over 50"}, "electron_density_of_states_mass_mₑ": 6.2, "effective_density_of_conduction_states_at_300_K_per_cm3": 3.9e+20, "conduction_bottom_at": "M", "distance_to_the_next_conduction_band_of_its_spin_eV": 0.0, "distance_to_the_conduction_bottom_of_the_other_spin_eV": 1.09, "hole_mass_mₑ": 2.8, "hole_masses_by_direction_mₑ": {"in the ab plane": 2.6, "along c": 3.4}, "hole_density_of_states_mass_mₑ": 1.6, "effective_density_of_valence_states_at_300_K_per_cm3": 5.2e+19, "valence_top_at": "Γ", "distance_to_the_next_valence_band_of_its_spin_eV": 0.03, "distance_to_the_valence_top_of_the_other_spin_eV": 1.07}, "structure": {"cell": {"a": 5.313, "c": 10.663}, "sites": [["Sr", "2b", 0, 0, 0], ["Cr", "2c", "1/3", "2/3", 0.25], ["Np", "2d", "2/3", "1/3", 0.25], ["O", "12i", 0.0199, 0.3812, 0.1491]], "relaxed_in": "r²SCAN", "starting_structure": "a calculated one from the Alexandria database"}, "ground_state": {"method": "r²SCAN", "program": "dft", "energy_above_hull_meV_per_atom": 91, "magnetic_order": "ferromagnetic", "kind_of_order_is_decided_in_this_method": false}, "notes_on_the_results": {"notes": ["Electrons, whose edge lies at M: 4.63 mₑ in the ab plane and 130 along c, with a harmonic mean of 6.82. Their density-of-states mass, that of one band with both spins which would hold as many carriers as all their valleys do, is 6.21 mₑ. At the edge's own wavevector, the next band of its spin lies 0.02 eV higher. Among the states within 0.1 eV of the edge, that vertical distance falls to zero. The other spin's edge lies about 1.09 eV higher.", "The gap of these bands, 0.55 eV, is well under HSE06's, 2.34, so their edges may be other states than the real ones, or have other shapes.", "The real crystal may be a metal, without these band edges.", "The remaining notes are on the crystal's structure and ground state.", "The magnetic order is undecided, since the lowest states are too close to rank with confidence.", "The gap depends on the order: in r²SCAN and on the same k-points, another state, with opposed spins and no net moment, has a gap that is 0.12 eV wider.", "A distortion to a lower symmetry strains the crystal by up to 2.5% and shifts atoms by up to 0.10 Å, which is averaged out in the structure that is given."]}, "run_times": {"this_property": ["r²SCAN single point with band energies, 5 runs (18 atoms, 147 k-points, spin-polarised): from 39 s (bands at 45 k-points) to 2.9 min (bands at 320 k-points) on 16 vCPUs (Intel Xeon), summing to 7.8 min.", "BoltzTraP2, band interpolation and Boltzmann transport (18 atoms, 8 bands, 361 irreducible k-points): 5 s on 4 vCPUs (AMD EPYC).", "Together these used 2.1 vCPU-hours."]}}